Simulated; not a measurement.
{"formula": "C2H8AgN2O4Re", "space_group": "P-1", "property": "band gap under pressure", "method": {"name": "r²SCAN+rVV10, from cells of slightly less and more volume with the shape and atoms relaxed, at 0 K", "program": "dft", "known_error": "In our tests of r²SCAN on nine mostly stiff crystals without moments, the gap's dE/d ln V was on average 1.0 eV from the measured one and its dE/dP 7 meV per GPa, though a soft crystal's error per GPa can be many times that."}, "notes": ["Its molecules, chains or layers are only weakly bound to one another, so the modulus, and any slope per GPa, is rough.", "The slopes leave out spin–orbit coupling, which can change them.", "The remaining notes are on the crystal's structure and ground state.", "r²SCAN+rVV10 puts Cu's and Ag's filled d levels too high, so such a compound's gap is typically 0.6 to 1.1 eV too narrow, and can close."], "structure": {"cell": {"a": 7.34, "b": 8.043, "c": 8.049, "alpha": 117.93, "beta": 115.11, "gamma": 92.67}, "sites": [["Ag", "2i", 0.1507, 0.1018, 0.246], ["Re", "2i", 0.2422, 0.6552, 0.9974], ["C", "2i", 0.0958, 0.9758, 0.5595], ["C", "2i", 0.4747, 0.5584, 0.5889], ["O", "2i", 0.0245, 0.3664, 0.1161], ["O", "2i", 0.2695, 0.4227, 0.8795], ["O", "2i", 0.3565, 0.7664, 0.2757], ["O", "2i", 0.3636, 0.8024, 0.9464], ["N", "2i", 0.1235, 0.0242, 0.7714], ["N", "2i", 0.4618, 0.2297, 0.3292], ["H", "2i", 0.0741, 0.818, 0.4612], ["H", "2i", 0.1711, 0.1744, 0.8718], ["H", "2i", 0.2372, 0.0592, 0.5838], ["H", "2i", 0.2412, 0.9756, 0.8411], ["H", "2i", 0.3045, 0.5038, 0.5236], ["H", "2i", 0.441, 0.4608, 0.2756], ["H", "2i", 0.4475, 0.7908, 0.5485], ["H", "2i", 0.4912, 0.1542, 0.2057]], "relaxed_in": "r²SCAN+rVV10", "starting_structure": "a measured one from the Crystallography Open Database"}, "values": {"gap_slope_with_pressure_meV_per_GPa": -105, "gap_slope_with_log_volume_eV": 2.24, "least_direct_gap_slope_with_log_volume_eV": 2.24, "hydrostatic_bulk_modulus_GPa": 21.2}, "ground_state": {"method": "r²SCAN+rVV10", "program": "dft", "energy_above_hull_meV_per_atom": 121, "band_gap_eV": 2.86, "band_gap_with_spin_orbit_eV": 2.83, "magnetic_order": "none"}, "notes_on_the_results": {"notes": ["With 2% less and more volume (steps of 0.02 in ln V), and the shape and atoms relaxed, the pressure changes by +0.45 and −0.39 GPa, which is a bulk modulus of 21.2 GPa. Each 1% of volume changes a by 0.52%, b by 0.19% and c by 0.12%, and the angles too.", "The r²SCAN+rVV10 gap changes by −44 meV when squeezed and by +46 meV when stretched, so dE/d ln V is 2.24 eV and dE/dP is −105.3 meV per GPa.", "The gap stays direct, so the least direct gap has nearly the same slope."]}, "run_times": {"this_property": ["r²SCAN+rVV10 relaxation in a fixed cell, 11 runs (36 atoms, 120 k-points): from 20 s (1 step) to 69 s (8 steps) on 16 vCPUs (AMD EPYC), summing to 9.0 min.", "r²SCAN+rVV10 single point with band energies, 3 runs (36 atoms, bands at 36 k-points): from 9 s (36 k-points) to 10 s (3×3×3 k-mesh) on 16 vCPUs (AMD EPYC), summing to 28 s.", "Together these used 2.5 vCPU-hours."]}}